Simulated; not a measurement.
{"formula": "LiPO3", "space_group": "P2_1/c", "property": "band gap under pressure", "method": {"name": "r²SCAN, from cells of slightly less and more volume with the shape and atoms relaxed, at 0 K", "program": "dft", "known_error": "In our tests of r²SCAN on nine mostly stiff crystals without moments, the gap's dE/d ln V was on average 1.0 eV from the measured one and its dE/dP 7 meV per GPa, though a soft crystal's error per GPa can be many times that."}, "notes": ["The remaining notes are on the crystal's structure and ground state.", "The gap in r²SCAN is typically 20 to 30% too narrow, by our tests."], "structure": {"cell": {"a": 5.345, "b": 16.985, "c": 8.808, "beta": 117.03}, "sites": [["Li", "4e", 0.0967, 0.1904, 0.2804], ["Li", "4e", 0.0716, 0.5204, 0.3705], ["Li", "4e", 0.1844, 0.1569, 0.9435], ["P", "4e", 0.3823, 0.599, 0.1893], ["P", "4e", 0.3801, 0.6909, 0.9045], ["P", "4e", 0.4969, 0.5634, 0.7201], ["O", "4e", 0.1306, 0.7186, 0.7498], ["O", "4e", 0.1567, 0.6034, 0.2441], ["O", "4e", 0.1885, 0.5586, 0.6045], ["O", "4e", 0.26, 0.6328, 0.0001], ["O", "4e", 0.3078, 0.0669, 0.8577], ["O", "4e", 0.3335, 0.1323, 0.1986], ["O", "4e", 0.4165, 0.2466, 0.4705], ["O", "4e", 0.4168, 0.5087, 0.1478], ["O", "4e", 0.4324, 0.1341, 0.6487]], "relaxed_in": "r²SCAN", "starting_structure": "a measured one from the Crystallography Open Database"}, "values": {"gap_slope_with_pressure_meV_per_GPa": 70.2, "gap_slope_with_log_volume_eV": -2.37, "least_direct_gap_slope_with_log_volume_eV": -2.37, "hydrostatic_bulk_modulus_GPa": 33.8}, "measured": ["Measured on LiPO3 (amorphous): bulk modulus 35.1 GPa (293 K)."], "ground_state": {"method": "r²SCAN", "program": "dft", "energy_above_hull_meV_per_atom": 0, "band_gap_eV": 6.45, "magnetic_order": "none"}, "notes_on_the_results": {"notes": ["With 2% less and more volume (steps of 0.02 in ln V), and the shape and atoms relaxed, the pressure changes by +0.68 and −0.67 GPa, which is a bulk modulus of 33.8 GPa. Each 1% of volume changes a by 0.18%, b by 0.31% and c by 0.42%, and the angles too.", "The r²SCAN gap changes by +47 meV when squeezed and by −48 meV when stretched, so dE/d ln V is −2.37 eV and dE/dP is 70.2 meV per GPa.", "The gap stays direct, so the least direct gap has nearly the same slope."]}, "run_times": {"this_property": ["r²SCAN relaxation in a fixed cell, 7 runs (60 atoms, 72 k-points): from 59 s (4 steps) to 2.9 min (8 steps) on 16 vCPUs (Intel Xeon), summing to 13 min.", "r²SCAN single point with band energies, 3 runs (60 atoms, 18 k-points, bands at 52 k-points): 51 to 69 s each on 16 vCPUs (Intel Xeon), summing to 3.0 min.", "Together these used 4.2 vCPU-hours."]}}